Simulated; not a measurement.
{"property": "how strain changes a hop's barrier", "host": "SiGe ordered as zinc blende", "formula": "SiGe", "defect": "an interstitial Cr", "symbol": "Cr_i", "method": "Plane-wave PAW DFT, in a supercell of 256 sites with one k-point away from Γ, Gaussian smearing of 0.01 eV and no symmetry, at 0 K and without vibrations, dispersion or spin–orbit coupling. The starts are the lowest form and the highest saddle of the lowest path for long-range travel that a search with elastic bands had found in r²SCAN, without strain and with an older build. r²SCAN relaxed the atoms to 0.005 eV/Å without strain, and to 0.01 at each strain of the series. The saddle, to twice those forces, came from a minimum-mode search that tested its curvature and order once but not its ends, and was mostly followed by relaxations across that mode and our own Newton steps along it. HSE06 and PBEsol each moved the atoms again, without strain. Each method has its own lattice and elastic constants, and its cutoff's middle is 570 eV in r²SCAN, 390 eV in HSE06 and 390 eV in PBEsol. Each relaxed cell was searched for lower electronic states, with an open shell's net spin held. A strained one starts from the unstrained structure and magnetic order, so another form may come lower under strain. Dipoles come from the stress less the perfect supercell's, averaged over the defect's own symmetry. Charged formation energies have Kumagai and Oba's correction, with r²SCAN's static permittivity and its slope in the strain. Their dipoles take the band edge's own slope, in place of the program's estimated offset. A barrier is a plain difference of energies.", "known_error": "This kind missed its check against measurements. The main methods missed five measured migration volumes, all small, by 93% of their mean size on average. Only one was in a host with a gap, germanium, where r²SCAN has the right sign but over twice the size. No saddle's anisotropy was checked. A migration volume can depend on the supercell's size, mostly in oxides and Ge. In r²SCAN a larger supercell changed 13 of 77 migration volumes by over 10% and 0.5 Å³, with a median of 19% among those. Ten of them were among the 32 in oxides, and two among the five in Ge.", "definitions": "Strain and stress are positive in tension. The conventional cell's a lies along x and its b in the plane of x and y, and tensors are listed as xx, yy, zz, yz, xz and xy. The elastic dipole is minus the formation energy's slope in the strain, with the atoms' chemical potentials fixed. The relaxation volume is that energy's slope in the pressure, where 1 Å³ is 6.24 meV/GPa. It's the crystal's change of volume at a fixed number of sites. An atom's listed neighbours are only its nearest, and may leave out bonds that are over about a tenth longer. A charged defect's values depend on where its electrons go, and have the Fermi level tied to the valence band's top unless they name the conduction band. Where a strain splits either edge, dipoles and slopes take its mean. The barrier is the saddle's energy over the lowest form's, which needn't lie beside it, and leaves out the defect's formation. The migration dipole is the saddle's less the mean over the lowest form's orientations, and a positive migration volume means that pressure raises the barrier. Under biaxial strain the crystal is a film on the named plane with a free face, and under uniaxial stress a bar along the named direction with free sides, both by linear elasticity. Slopes are for the printed orientation under each equivalent plane or direction. The series takes at each sign the one that lowers the energy most, as if the defect could turn, and does so for the form and the saddle separately, so it gives the easiest copy of this hop, which needn't be enough for long-range travel. The barrier's slopes hold only while a strain splits the lowest form's orientations by less than kT.", "notes": ["Another form lay within 0.15 eV of the lowest, and could fall below it under strain.", "This charge needn't be the stable one at a given Fermi level."], "host_crystal": {"space_group": "F-43m", "a_b_c_Å": {"r²SCAN": [5.547, 5.547, 5.547], "HSE06": [5.551, 5.551, 5.551], "PBEsol": [5.54, 5.54, 5.54]}, "volume_per_atom_Å3": {"r²SCAN": 21.33, "HSE06": 21.38, "PBEsol": 21.25}, "bulk_modulus_GPa": {"r²SCAN": 84, "HSE06": 85, "PBEsol": 81}, "elastic_constants_in_r²SCAN_GPa": {"C11": 149, "C12": 52, "C44": 77}, "band_gap_eV": {"r²SCAN": 0.77, "HSE06": 1.1, "PBEsol": 0.46}, "gap_under_pressure_meV_per_GPa": {"r²SCAN": -17.6, "HSE06": -17.6, "PBEsol": -19.4}}, "lowest_form": {"charge": 1, "net_spin_μB": 5, "structure_in_r²SCAN": {"point_group_within_0.04_Å": "-43m", "in_words": "One Cr lies between the sites, with 4 Si at 2.50 Å and 6 Ge at 2.81 Å. The largest moments, in μB, are 3.68 on Cr, 0.11 on Si, 0.11 on Si and 0.11 on Si.", "nearest_atoms_Å": ["Cr 0.00 0.00 0.00", "Si -1.45 1.45 -1.45", "Si 1.45 -1.45 -1.45", "Si 1.45 1.45 1.45", "Si -1.45 -1.45 1.45", "Ge 0.00 -2.81 0.00", "Ge -2.81 0.00 0.00", "Ge 0.00 2.81 0.00", "Ge 2.81 0.00 0.00", "Ge 0.00 0.00 -2.81", "Ge 0.00 0.00 2.81"]}, "Bader_charges_and_volumes_in_r²SCAN": "Cr +0.76 e and 12.3 Å³; the perfect host's Ge -0.35 e and 23.4 Å³; the perfect host's Si +0.35 e and 19.2 Å³", "elastic_dipole_eV": {"r²SCAN": [5.7, 5.7, 5.7, 0.0, 0.0, 0.0], "HSE06": [6.1, 6.1, 6.1, 0.0, 0.0, 0.0], "PBEsol": [4.4, 4.4, 4.4, 0.0, 0.0, 0.0]}, "relaxation_volume_Å3": {"r²SCAN": 10.9, "HSE06": 11.5, "PBEsol": 8.6}, "relaxation_volume_with_the_Fermi_level_at_the_conduction_band_Å3": {"r²SCAN": 8.1, "HSE06": 8.6, "PBEsol": 5.5}}, "saddle": {"charge": 1, "net_spin_μB": 5, "structure_in_r²SCAN": {"point_group_within_0.04_Å": "3m", "in_words": "One Cr lies between the sites, with 3 Si at 2.44 Å and 3 Ge at 2.48 Å. The largest moments, in μB, are 3.64 on Cr, 0.13 on Si, 0.13 on Si and 0.13 on Si.", "nearest_atoms_Å": ["Cr 0.00 0.00 0.00", "Si -0.73 0.73 -2.21", "Si -0.73 -2.21 0.73", "Si 2.21 0.73 0.73", "Ge -2.23 -0.76 -0.76", "Ge 0.76 2.23 -0.76", "Ge 0.76 -0.76 2.23"]}, "Bader_charges_and_volumes_in_r²SCAN": "Cr +0.68 e and 13.3 Å³", "elastic_dipole_eV": {"r²SCAN": [8.6, 8.6, 8.6, -1.2, 1.2, 1.2], "HSE06": [8.8, 8.8, 8.8, -1.4, 1.4, 1.4], "PBEsol": [7.4, 7.4, 7.4, -0.8, 0.8, 0.8]}, "relaxation_volume_Å3": {"r²SCAN": 16.4, "HSE06": 16.5, "PBEsol": 14.6}, "relaxation_volume_with_the_Fermi_level_at_the_conduction_band_Å3": {"r²SCAN": 13.6, "HSE06": 13.7, "PBEsol": 11.5}}, "hop": {"largest_moves_between_its_ends": "Cr by (-1.4, 1.4, 1.4) Å", "barrier_eV": {"r²SCAN": 0.62, "HSE06": 0.64, "PBEsol": 0.59}, "migration_dipole_eV": {"r²SCAN": [2.9, 2.9, 2.9, -1.2, 1.2, 1.2], "HSE06": [2.7, 2.7, 2.7, -1.4, 1.4, 1.4], "PBEsol": [3.0, 3.0, 3.0, -0.8, 0.8, 0.8]}, "migration_volume_Å3": {"r²SCAN": 5.5, "HSE06": 5.0, "PBEsol": 5.9}, "slopes_of_the_barrier": {"meV_per_%_of_biaxial_strain": {"(0 0 1), (0 1 0), (1 0 0)": {"r²SCAN": -38, "HSE06": -35, "PBEsol": -37}}, "meV_per_%_of_strain_under_uniaxial_stress": {"[1 1 0], [0 1 -1], [1 0 1]": {"r²SCAN": -31, "HSE06": -32, "PBEsol": -26}, "[1 -1 0], [1 0 -1], [0 1 1]": {"r²SCAN": -6, "HSE06": -2, "PBEsol": -10}}}, "classical_rates_with_an_assumed_prefactor_of_1e13_per_s": {"at_400_°C": {"log10_of_hops_per_s": {"r²SCAN": 8.4, "HSE06": 8.2, "PBEsol": 8.6}, "factor_at_1_GPa_of_pressure": {"r²SCAN": 0.55, "HSE06": 0.58, "PBEsol": 0.53}, "range_of_the_methods_in_decades": 0.3}, "at_1000_°C": {"log10_of_hops_per_s": {"r²SCAN": 10.6, "HSE06": 10.5, "PBEsol": 10.7}, "factor_at_1_GPa_of_pressure": {"r²SCAN": 0.73, "HSE06": 0.75, "PBEsol": 0.71}, "range_of_the_methods_in_decades": 0.2}}}, "agreement_of_the_methods": "Each of the defect's volumes and slopes has 3 methods. Of the 8 that aren't close to zero, they agree on every sign, and their range is a median 17% of the largest size.", "series_in_r²SCAN": {"hydrostatic_pressure": {"volume_change_%": [-1.5, 0.0, 1.5], "pressure_GPa": [1.31, 0.0, -1.22], "lowest_form": {"mean_distance_from_Cr_to_its_4_nearest_Si_Å": [2.495, 2.505, 2.514]}, "saddle": {"mean_distance_from_Cr_to_its_3_nearest_Si_Å": [2.432, 2.443, 2.453]}, "barrier_eV": [0.66, 0.615, 0.572]}, "biaxial_strain_on_(0 0 1)_unless_another_is_named": {"strain_%": [-2.0, -1.0, 0.0, 1.0, 2.0], "stress_GPa": [-3.53, -1.7, 0.0, 1.59, 3.06], "volume_change_per_unit_strain": 1.3, "lowest_form": {"mean_distance_from_Cr_to_its_4_nearest_Si_Å": [2.489, 2.497, 2.505, 2.513, 2.521]}, "saddle": {"mean_distance_from_Cr_to_its_3_nearest_Si_Å": [2.425, 2.434, 2.443, 2.452, 2.461]}, "barrier_eV": [0.693, 0.654, 0.615, 0.578, 0.543]}, "uniaxial_stress_along_[1 1 0]_unless_another_is_named": {"strain_%": [-1.0, 0.0, 1.0], "stress_GPa": [-1.63, 0.0, 1.55], "volume_change_per_unit_strain": 0.63, "lowest_form": {"mean_distance_from_Cr_to_its_4_nearest_Si_Å": [2.501, 2.505, 2.509]}, "saddle": {"direction": ["[1 -1 0]", null, "[1 1 0]"], "mean_distance_from_Cr_to_its_3_nearest_Si_Å": [2.441, 2.443, 2.45]}, "barrier_eV": [0.62, 0.615, 0.586]}}, "run_times": ["r²SCAN relaxation and search for lower states of the perfect supercell, in the DFT code (256 atoms): 176 s on 32 vCPUs (AMD EPYC).", "r²SCAN relaxation and search for lower states, in the DFT code (257 atoms): 529 s on 32 vCPUs (AMD EPYC).", "r²SCAN relaxations and searches for lower states under strain of the perfect supercell, in the DFT code, 4 runs (256 atoms): 311 to 582 s each on 32 vCPUs (AMD EPYC).", "r²SCAN relaxations and searches for lower states under strain, in the DFT code (257 atoms): 3,737 s on 32 vCPUs (AMD EPYC).", "r²SCAN saddle search and search for lower states, in the DFT code (257 atoms): 2,825 s on 32 vCPUs (AMD EPYC).", "r²SCAN saddle searches and searches for lower states under strain, in the DFT code (257 atoms): 4,323 s on 32 vCPUs (AMD EPYC).", "HSE06 relaxation and search for lower states of the perfect supercell, in the DFT code (256 atoms): 55 s on one H200.", "HSE06 relaxation and search for lower states, in the DFT code (257 atoms): 65 s on one H200.", "HSE06 saddle search and search for lower states, in the DFT code (257 atoms): 80 s on one H200.", "PBEsol relaxation and search for lower states of the perfect supercell, in the DFT code (256 atoms): 169 s on 16 vCPUs (AMD EPYC).", "PBEsol relaxation and search for lower states, in the DFT code (257 atoms): 473 s on 16 vCPUs (AMD EPYC).", "PBEsol saddle search and search for lower states, in the DFT code (257 atoms): 662 s on 16 vCPUs (AMD EPYC)."]}